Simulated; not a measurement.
{"material": "amorphous Ga₀.₆La₀.₄O₁.₅ on GaN", "family": "amorphous insulators on GaN and silicon carbide", "design": {"channel": "GaN", "host": "Ga", "guest": "La", "share": 0.4, "nitrogen": 0}, "what": "one periodic stack of amorphous Ga₀.₆La₀.₄O₁.₅ and GaN(0001), with two interfaces", "formula": "Ga148La18H18N120O78", "method": "Quenched from the melt with the learned potential PET-MAD, and partly relaxed in r²SCAN with the channel's inner planes held. The barriers use this stack's line-up, HSE06 edges for the channel, and dielectric-dependent PBE0 edges for the vibrating glass. The channel is two mirrored halves, whose backs are capped with hydrogen and face each other across a gap.", "check_against_measurements": {"summary": "Barriers for holes were compared with 18 photoemission values from three groups, mostly of simple oxides on GaN. A change of insulator within one group's values was 0.63 eV off, against 1.03 eV for predicting no change, but among the metal oxides alone it was hardly better than predicting no change. Barriers for electrons failed the same check (1.6 eV off, no better than no change), and oxynitrides, the interface's own dipole and the other properties are unchecked.", "properties": {"barrier for holes": {"bar": "missed, with an error in a change of 0.63 eV, where 0.5 was allowed and predicting no change gives 1.03", "least_change_taken_as_resolved": "0.65 eV"}}, "failed": {"barrier for electrons": "an error in a change of 1.63 eV, against a bar of 0.50 and 1.60 for predicting no change"}}, "known_limit": "Against 12 measured cases on GaN and SiC, ten of this method's conduction edges were within about 0.8 eV, as often high as low. MgO's was about 3 eV too low, and that of an oxide of Al and Ti 1.5 eV too high. So a change in the barrier for electrons between insulators was no better than predicting none.", "caveats": ["By our own rule, a cell is partly crystallised if its cations' strongest Bragg peak is over half a perfect crystal's. Glassy ones have 0.15 to 0.4 of it, and some lie between.", "The hybrid's gaps of these glasses can miss those of real films by about 2 eV either way. Silica's is 9.9 eV against a measured 8.9 (Afanas'ev and Stesmans, 2000), and MgO's barriers on GaN are 2.3 eV for holes and 0.1 for electrons, against a measured 1.2 and 2.8 (Supardan and colleagues, 2019)."], "against_photoemission": "This very pair wasn't compared. In the check's Ga₂O₃ on GaN, the insulator's conduction edge over the channel's valence edge is 0.38 eV below one group's measured value, and the barrier for holes is within 0.1 eV of one group's measured value. This design may miss by another amount.", "quench_ps": 13.8, "partly_crystallised": false, "strongest_bragg_peak_of_the_cations": 0.201, "barriers_ev": {"electrons": 0.795, "holes": 1.247}, "r2scan_gap_at_one_k_point_ev": 2.38, "largest_force_left_ev_angstrom": 0.08, "structure_from_learned_potential": {"lattice_angstrom": [[9.567, 5.524, 0.0], [-9.567, 5.524, 0.0], [0.0, 0.0, 47.507]], "sites_fractional": [["Ga", 0.996, 0.4929, 0.5918], ["Ga", 0.1664, 0.835, 0.5904], ["Ga", 0.002, 0.0019, 0.5881], ["Ga", 0.1685, 0.3338, 0.5925], ["Ga", 0.3279, 0.6672, 0.588], ["Ga", 0.3365, 0.1687, 0.5903], ["Ga", 0.4996, 0.4974, 0.5876], ["Ga", 0.6637, 0.8276, 0.5888], ["Ga", 0.5009, 0.001, 0.5894], ["Ga", 0.6653, 0.3318, 0.5919], ["Ga", 0.8368, 0.6697, 0.5932], ["Ga", 0.8295, 0.1621, 0.5903], ["N", 0.1581, 0.6644, 0.5772], ["N", 0.3333, 1.0, 0.577], ["N", 0.171, 0.1709, 0.577], ["N", 0.3314, 0.5005, 0.5768], ["N", 0.4988, 0.8326, 0.5763], ["N", 0.5014, 0.3307, 0.5762], ["N", 0.6695, 0.6643, 0.577], ["N", 0.8308, 0.9961, 0.5767], ["N", 0.6666, 0.1682, 0.5768], ["N", 0.8319, 0.4998, 0.5789], ["N", 0.0006, 0.8326, 0.5768], ["N", 0.0, 0.3297, 0.5774], ["Ga", 0.1644, 0.6661, 0.5359], ["Ga", 0.3331, 0.0, 0.5359], ["Ga", 0.1679, 0.1683, 0.536], ["Ga", 0.3322, 0.4992, 0.5357], ["Ga", 0.5001, 0.8335, 0.5354], ["Ga", 0.5006, 0.3322, 0.5355], ["Ga", 0.6681, 0.6665, 0.5358], ["Ga", 0.8331, 1.0, 0.5356], ["Ga", 0.6671, 0.1676, 0.5359], ["Ga", 0.8331, 0.5002, 0.5371], ["Ga", 0.9997, 0.8323, 0.5359], ["Ga", 0.0005, 0.3331, 0.5364], ["N", 0.0, 0.5, 0.5225], ["N", 0.1667, 0.8333, 0.5225], ["N", 0.0, 0.0, 0.5225], ["N", 0.1667, 0.3333, 0.5225], ["N", 0.3333, 0.6667, 0.5225], ["N", 0.3333, 0.1667, 0.5225], ["N", 0.5, 0.5, 0.5225], ["N", 0.6667, 0.8333, 0.5225], ["N", 0.5, 0.0, 0.5225], ["N", 0.6667, 0.3333, 0.5225], ["N", 0.8333, 0.6667, 0.5225], ["N", 0.8333, 0.1667, 0.5225], ["Ga", 0.0, 0.5, 0.4813], ["Ga", 0.1667, 0.8333, 0.4813], ["Ga", 0.0, 0.0, 0.4813], ["Ga", 0.1667, 0.3333, 0.4813], ["Ga", 0.3333, 0.6667, 0.4813], ["Ga", 0.3333, 0.1667, 0.4813], ["Ga", 0.5, 0.5, 0.4813], ["Ga", 0.6667, 0.8333, 0.4813], ["Ga", 0.5, 0.0, 0.4813], ["Ga", 0.6667, 0.3333, 0.4813], ["Ga", 0.8333, 0.6667, 0.4813], ["Ga", 0.8333, 0.1667, 0.4813], ["N", 0.1667, 0.6667, 0.4678], ["N", 0.3333, 1.0, 0.4678], ["N", 0.1667, 0.1667, 0.4678], ["N", 0.3333, 0.5, 0.4678], ["N", 0.5, 0.8333, 0.4678], ["N", 0.5, 0.3333, 0.4678], ["N", 0.6667, 0.6667, 0.4678], ["N", 0.8333, 1.0, 0.4678], ["N", 0.6667, 0.1667, 0.4678], ["N", 0.8333, 0.5, 0.4678], ["N", 0.0, 0.8333, 0.4678], ["N", 1.0, 0.3333, 0.4678], ["Ga", 0.1667, 0.6667, 0.4266], ["Ga", 0.3333, 1.0, 0.4266], ["Ga", 0.1667, 0.1667, 0.4266], ["Ga", 0.3333, 0.5, 0.4266], ["Ga", 0.5, 0.8333, 0.4266], ["Ga", 0.5, 0.3333, 0.4266], ["Ga", 0.6667, 0.6667, 0.4266], ["Ga", 0.8333, 1.0, 0.4266], ["Ga", 0.6667, 0.1667, 0.4266], ["Ga", 0.8333, 0.5, 0.4266], ["Ga", 0.0, 0.8333, 0.4266], ["Ga", 1.0, 0.3333, 0.4266], ["N", 0.0, 0.5, 0.4131], ["N", 0.1667, 0.8333, 0.4131], ["N", 0.0, 0.0, 0.4131], ["N", 0.1667, 0.3333, 0.4131], ["N", 0.3333, 0.6667, 0.4131], ["N", 0.3333, 0.1667, 0.4131], ["N", 0.5, 0.5, 0.4131], ["N", 0.6667, 0.8333, 0.4131], ["N", 0.5, 0.0, 0.4131], ["N", 0.6667, 0.3333, 0.4131], ["N", 0.8333, 0.6667, 0.4131], ["N", 0.8333, 0.1667, 0.4131], ["Ga", 0.0, 0.5, 0.3719], ["Ga", 0.1667, 0.8333, 0.3719], ["Ga", 0.0, 0.0, 0.3719], ["Ga", 0.1667, 0.3333, 0.3719], ["Ga", 0.3333, 0.6667, 0.3719], ["Ga", 0.3333, 0.1667, 0.3719], ["Ga", 0.5, 0.5, 0.3719], ["Ga", 0.6667, 0.8333, 0.3719], ["Ga", 0.5, 0.0, 0.3719], ["Ga", 0.6667, 0.3333, 0.3719], ["Ga", 0.8333, 0.6667, 0.3719], ["Ga", 0.8333, 0.1667, 0.3719], ["N", 0.1667, 0.6667, 0.3584], ["N", 0.3333, 1.0, 0.3584], ["N", 0.1667, 0.1667, 0.3584], ["N", 0.3333, 0.5, 0.3584], ["N", 0.5, 0.8333, 0.3584], ["N", 0.5, 0.3333, 0.3584], ["N", 0.6667, 0.6667, 0.3584], ["N", 0.8333, 1.0, 0.3584], ["N", 0.6667, 0.1667, 0.3584], ["N", 0.8333, 0.5, 0.3584], ["N", 0.0, 0.8333, 0.3584], ["N", 1.0, 0.3333, 0.3584], ["H", 0.3333, 1.0, 0.337], ["H", 0.1667, 0.1667, 0.337], ["H", 0.3333, 0.5, 0.337], ["H", 0.5, 0.8333, 0.337], ["H", 0.6667, 0.6667, 0.337], ["H", 0.6667, 0.1667, 0.337], ["H", 0.8333, 0.5, 0.337], ["H", 0.0, 0.8333, 0.337], ["H", 1.0, 0.3333, 0.337], ["Ga", 0.003, 0.4985, 0.0024], ["Ga", 0.1576, 0.8251, 0.998], ["Ga", 0.0032, 0.0035, 0.0014], ["Ga", 0.1675, 0.3334, 0.0007], ["Ga", 0.3347, 0.6686, 0.999], ["Ga", 0.3338, 0.1639, 0.0077], ["Ga", 0.497, 0.4985, 0.0002], ["Ga", 0.6683, 0.835, 0.0003], ["Ga", 0.4968, 0.0019, 0.9981], ["Ga", 0.6715, 0.3356, 0.9999], ["Ga", 0.8323, 0.6724, 0.0013], ["Ga", 0.8372, 0.1667, 0.9969], ["N", 0.1698, 0.6674, 0.0139], ["N", 0.327, 0.9934, 0.0134], ["N", 0.1699, 0.1693, 0.0144], ["N", 0.3334, 0.5018, 0.0135], ["N", 0.5001, 0.8361, 0.012], ["N", 0.502, 0.3325, 0.0134], ["N", 0.662, 0.6645, 0.0141], ["N", 0.8342, 0.0019, 0.0136], ["N", 0.668, 0.1667, 0.012], ["N", 0.8354, 0.504, 0.0133], ["N", 0.0006, 0.8357, 0.0143], ["N", 0.9989, 0.3288, 0.0142], ["Ga", 0.1678, 0.6672, 0.0546], ["Ga", 0.3324, 0.9965, 0.0551], ["Ga", 0.1654, 0.1671, 0.0559], ["Ga", 0.3333, 0.5009, 0.0545], ["Ga", 0.4999, 0.8335, 0.0539], ["Ga", 0.5023, 0.3352, 0.0555], ["Ga", 0.6663, 0.6669, 0.0549], ["Ga", 0.833, 0.0008, 0.0544], ["Ga", 0.6676, 0.1663, 0.0536], ["Ga", 0.8339, 0.5009, 0.0547], ["Ga", 0.0007, 0.8336, 0.0549], ["Ga", 0.999, 0.3317, 0.0548], ["N", 0.0, 0.5, 0.0681], ["N", 0.1667, 0.8333, 0.0681], ["N", 0.0, 0.0, 0.0681], ["N", 0.1667, 0.3333, 0.0681], ["N", 0.3333, 0.6667, 0.0681], ["N", 0.3333, 0.1667, 0.0681], ["N", 0.5, 0.5, 0.0681], ["N", 0.6667, 0.8333, 0.0681], ["N", 0.5, 0.0, 0.0681], ["N", 0.6667, 0.3333, 0.0681], ["N", 0.8333, 0.6667, 0.0681], ["N", 0.8333, 0.1667, 0.0681], ["Ga", 0.0, 0.5, 0.1093], ["Ga", 0.1667, 0.8333, 0.1093], ["Ga", 0.0, 0.0, 0.1093], ["Ga", 0.1667, 0.3333, 0.1093], ["Ga", 0.3333, 0.6667, 0.1093], ["Ga", 0.3333, 0.1667, 0.1093], ["Ga", 0.5, 0.5, 0.1093], ["Ga", 0.6667, 0.8333, 0.1093], ["Ga", 0.5, 0.0, 0.1093], ["Ga", 0.6667, 0.3333, 0.1093], ["Ga", 0.8333, 0.6667, 0.1093], ["Ga", 0.8333, 0.1667, 0.1093], ["N", 0.1667, 0.6667, 0.1228], ["N", 0.3333, 1.0, 0.1228], ["N", 0.1667, 0.1667, 0.1228], ["N", 0.3333, 0.5, 0.1228], ["N", 0.5, 0.8333, 0.1228], ["N", 0.5, 0.3333, 0.1228], ["N", 0.6667, 0.6667, 0.1228], ["N", 0.8333, 1.0, 0.1228], ["N", 0.6667, 0.1667, 0.1228], ["N", 0.8333, 0.5, 0.1228], ["N", 0.0, 0.8333, 0.1228], ["N", 1.0, 0.3333, 0.1228], ["Ga", 0.1667, 0.6667, 0.164], ["Ga", 0.3333, 1.0, 0.164], ["Ga", 0.1667, 0.1667, 0.164], ["Ga", 0.3333, 0.5, 0.164], ["Ga", 0.5, 0.8333, 0.164], ["Ga", 0.5, 0.3333, 0.164], ["Ga", 0.6667, 0.6667, 0.164], ["Ga", 0.8333, 1.0, 0.164], ["Ga", 0.6667, 0.1667, 0.164], ["Ga", 0.8333, 0.5, 0.164], ["Ga", 0.0, 0.8333, 0.164], ["Ga", 1.0, 0.3333, 0.164], ["N", 0.0, 0.5, 0.1775], ["N", 0.1667, 0.8333, 0.1775], ["N", 0.0, 0.0, 0.1775], ["N", 0.1667, 0.3333, 0.1775], ["N", 0.3333, 0.6667, 0.1775], ["N", 0.3333, 0.1667, 0.1775], ["N", 0.5, 0.5, 0.1775], ["N", 0.6667, 0.8333, 0.1775], ["N", 0.5, 0.0, 0.1775], ["N", 0.6667, 0.3333, 0.1775], ["N", 0.8333, 0.6667, 0.1775], ["N", 0.8333, 0.1667, 0.1775], ["Ga", 0.0, 0.5, 0.2187], ["Ga", 0.1667, 0.8333, 0.2187], ["Ga", 0.0, 0.0, 0.2187], ["Ga", 0.1667, 0.3333, 0.2187], ["Ga", 0.3333, 0.6667, 0.2187], ["Ga", 0.3333, 0.1667, 0.2187], ["Ga", 0.5, 0.5, 0.2187], ["Ga", 0.6667, 0.8333, 0.2187], ["Ga", 0.5, 0.0, 0.2187], ["Ga", 0.6667, 0.3333, 0.2187], ["Ga", 0.8333, 0.6667, 0.2187], ["Ga", 0.8333, 0.1667, 0.2187], ["N", 0.1667, 0.6667, 0.2322], ["N", 0.3333, 1.0, 0.2322], ["N", 0.1667, 0.1667, 0.2322], ["N", 0.3333, 0.5, 0.2322], ["N", 0.5, 0.8333, 0.2322], ["N", 0.5, 0.3333, 0.2322], ["N", 0.6667, 0.6667, 0.2322], ["N", 0.8333, 1.0, 0.2322], ["N", 0.6667, 0.1667, 0.2322], ["N", 0.8333, 0.5, 0.2322], ["N", 0.0, 0.8333, 0.2322], ["N", 1.0, 0.3333, 0.2322], ["H", 0.3333, 1.0, 0.2536], ["H", 0.1667, 0.1667, 0.2536], ["H", 0.3333, 0.5, 0.2536], ["H", 0.5, 0.8333, 0.2536], ["H", 0.6667, 0.6667, 0.2536], ["H", 0.6667, 0.1667, 0.2536], ["H", 0.8333, 0.5, 0.2536], ["H", 0.0, 0.8333, 0.2536], ["H", 1.0, 0.3333, 0.2536], ["O", 0.7477, 0.3224, 0.7039], ["O", 0.3523, 0.7587, 0.7254], ["O", 0.0248, 0.569, 0.7908], ["Ga", 0.8584, 0.5276, 0.8064], ["O", 0.0358, 0.9911, 0.7845], ["Ga", 0.6435, 0.5663, 0.7632], ["O", 0.0178, 0.6657, 0.8955], ["O", 0.6439, 0.3237, 0.6314], ["O", 0.4702, 0.0186, 0.9607], ["O", 0.0205, 0.1622, 0.739], ["Ga", 0.2041, 0.6022, 0.708], ["O", 0.9849, 0.2312, 0.8723], ["O", 0.0114, 0.0196, 0.963], ["O", 0.8316, 0.6974, 0.9627], ["O", 0.2556, 0.4788, 0.695], ["Ga", 0.499, 0.3489, 0.6479], ["O", 0.2642, 0.1527, 0.7355], ["O", 0.9742, 0.4574, 0.6306], ["O", 0.5109, 0.9996, 0.6282], ["O", 0.4212, 0.7871, 0.8226], ["O", 0.8253, 0.5455, 0.7501], ["O", 0.6471, 0.5329, 0.9149], ["O", 0.8598, 0.694, 0.6318], ["Ga", 0.1479, 0.159, 0.7626], ["O", 0.1296, 0.7874, 0.9605], ["O", 0.3814, 0.9133, 0.8774], ["O", 0.6457, 0.4925, 0.6703], ["La", 0.6629, 0.1486, 0.9312], ["Ga", 0.9831, 0.2989, 0.6436], ["La", 0.992, 0.843, 0.8763], ["Ga", 0.3306, 0.154, 0.8955], ["La", 0.8524, 0.8742, 0.6595], ["O", 0.021, 0.0062, 0.6262], ["La", 0.1544, 0.2305, 0.6954], ["O", 0.4946, 0.5766, 0.776], ["Ga", 0.8432, 0.0956, 0.8523], ["O", 0.6803, 0.9829, 0.6789], ["O", 0.2235, 0.2817, 0.7916], ["Ga", 0.0179, 0.5914, 0.7529], ["La", 0.0409, 0.1818, 0.924], ["O", 0.1874, 0.8625, 0.6308], ["La", 0.8986, 0.5678, 0.9361], ["O", 0.5566, 0.9025, 0.9187], ["O", 0.1238, 0.4501, 0.9123], ["La", 0.5312, 0.8097, 0.778], ["Ga", 0.1682, 0.4913, 0.9489], ["Ga", 0.8591, 0.8659, 0.9484], ["Ga", 0.902, 0.7454, 0.7341], ["Ga", 0.4422, 0.2581, 0.7167], ["O", 0.939, 0.7266, 0.8189], ["Ga", 0.5313, 0.886, 0.8808], ["O", 0.1309, 0.6637, 0.6786], ["O", 0.0469, 0.4904, 0.728], ["O", 0.5753, 0.7044, 0.6918], ["Ga", 0.3253, 0.473, 0.793], ["O", 0.4867, 0.2362, 0.9179], ["O", 0.6652, 0.0382, 0.8615], ["Ga", 0.6466, 0.5927, 0.7009], ["O", 0.2295, 0.2452, 0.8934], ["O", 0.5731, 0.4592, 0.7292], ["O", 0.0918, 0.005, 0.6776], ["Ga", 0.2108, 0.6781, 0.8062], ["O", 0.4811, 0.4779, 0.9616], ["O", 0.6847, 0.8321, 0.9617], ["Ga", 0.2549, 0.7664, 0.6512], ["O", 0.3312, 0.6551, 0.9586], ["O", 0.1968, 0.9793, 0.9049], ["O", 0.822, 0.1515, 0.6289], ["Ga", 0.7476, 0.6923, 0.823], ["Ga", 0.0983, 0.8859, 0.8058], ["Ga", 0.7467, 0.2115, 0.799], ["O", 0.1761, 0.6017, 0.8421], ["O", 0.8061, 0.2925, 0.7641], ["Ga", 0.5308, 0.8382, 0.7053], ["O", 0.7866, 0.3652, 0.8994], ["La", 0.8325, 0.1712, 0.7244], ["O", 0.7486, 0.745, 0.7478], ["O", 0.1804, 0.9934, 0.837], ["O", 0.9351, 0.9949, 0.8437], ["La", 0.3592, 0.9755, 0.7406], ["O", 0.4185, 0.2156, 0.8595], ["O", 0.2796, 0.6035, 0.7809], ["O", 0.1688, 0.3344, 0.9621], ["O", 0.6463, 0.8035, 0.6282], ["O", 0.7906, 0.3609, 0.8259], ["O", 0.3446, 0.1677, 0.6302], ["La", 0.6169, 0.1616, 0.6676], ["O", 0.2424, 0.8573, 0.7945], ["La", 0.4175, 0.0129, 0.8344], ["O", 0.0132, 0.4871, 0.9641], ["La", 0.0025, 0.4559, 0.8744], ["O", 0.8803, 0.9088, 0.9111], ["Ga", 0.8923, 0.9902, 0.8055], ["O", 0.7259, 0.8253, 0.8047], ["O", 0.5285, 0.2221, 0.7481], ["Ga", 0.5559, 0.3915, 0.9412], ["La", 0.5365, 0.6768, 0.928], ["O", 0.3454, 0.4741, 0.8325], ["O", 0.0756, 0.7811, 0.7438], ["O", 0.9574, 0.2454, 0.6808], ["O", 0.8404, 0.1673, 0.958], ["Ga", 0.7099, 0.3545, 0.7405], ["Ga", 0.179, 0.0217, 0.6443], ["O", 0.8635, 0.1409, 0.8116], ["La", 0.8804, 0.5446, 0.6648], ["O", 0.4215, 0.8103, 0.6706], ["Ga", 0.575, 0.8973, 0.6458], ["O", 0.3905, 0.3078, 0.6819], ["O", 0.8478, 0.7118, 0.6969], ["La", 0.386, 0.5593, 0.6563], ["O", 0.6807, 0.3563, 0.9609], ["O", 0.6045, 0.9605, 0.7359], ["O", 0.6942, 0.5335, 0.7995], ["O", 0.7378, 0.6444, 0.8589], ["O", 0.4735, 0.4669, 0.6253], ["O", 0.3071, 0.6719, 0.6262], ["Ga", 0.3606, 0.6355, 0.8472], ["O", 0.468, 0.6948, 0.8786], ["La", 0.6376, 0.4131, 0.8737], ["La", 0.1995, 0.2252, 0.8452], ["La", 0.2958, 0.8586, 0.9274], ["O", 0.1602, 0.3399, 0.6319], ["O", 0.5741, 0.0569, 0.7966], ["O", 0.435, 0.0928, 0.6988]]}, "structure_after_r2scan": {"lattice_angstrom": [[9.567, 5.524, 0.0], [-9.567, 5.524, 0.0], [0.0, 0.0, 47.507]], "sites_fractional": [["Ga", 0.9959, 0.4929, 0.5919], ["Ga", 0.1666, 0.8349, 0.5906], ["Ga", 0.0017, 0.0017, 0.5883], ["Ga", 0.1689, 0.3338, 0.5924], ["Ga", 0.3279, 0.6671, 0.5883], ["Ga", 0.3361, 0.1686, 0.5905], ["Ga", 0.5002, 0.4973, 0.588], ["Ga", 0.6635, 0.8276, 0.5889], ["Ga", 0.501, 0.0014, 0.5899], ["Ga", 0.6647, 0.3315, 0.5917], ["Ga", 0.837, 0.6698, 0.5933], ["Ga", 0.8297, 0.1625, 0.5904], ["N", 0.1583, 0.6645, 0.5773], ["N", 0.3336, 1.0, 0.5772], ["N", 0.1707, 0.1707, 0.5769], ["N", 0.3322, 0.5008, 0.5769], ["N", 0.4987, 0.833, 0.5764], ["N", 0.5009, 0.3306, 0.5762], ["N", 0.6696, 0.6644, 0.577], ["N", 0.8307, 0.9964, 0.5767], ["N", 0.6666, 0.1679, 0.5768], ["N", 0.8319, 0.4998, 0.5788], ["N", 0.0011, 0.8328, 0.5768], ["N", 0.0004, 0.3301, 0.5775], ["Ga", 0.1644, 0.6662, 0.5361], ["Ga", 0.3333, 0.0001, 0.5361], ["Ga", 0.1679, 0.1683, 0.536], ["Ga", 0.3323, 0.4993, 0.5359], ["Ga", 0.5, 0.8337, 0.5356], ["Ga", 0.5004, 0.3322, 0.5356], ["Ga", 0.6681, 0.6665, 0.536], ["Ga", 0.833, 0.0, 0.5358], ["Ga", 0.667, 0.1675, 0.536], ["Ga", 0.8331, 0.5003, 0.5371], ["Ga", 0.9998, 0.8324, 0.5361], ["Ga", 0.0006, 0.3332, 0.5365], ["N", 0.0, 0.5, 0.5225], ["N", 0.1667, 0.8333, 0.5225], ["N", 0.0, 0.0, 0.5225], ["N", 0.1667, 0.3333, 0.5225], ["N", 0.3333, 0.6667, 0.5225], ["N", 0.3333, 0.1667, 0.5225], ["N", 0.5, 0.5, 0.5225], ["N", 0.6667, 0.8333, 0.5225], ["N", 0.5, 0.0, 0.5225], ["N", 0.6667, 0.3333, 0.5225], ["N", 0.8333, 0.6667, 0.5225], ["N", 0.8333, 0.1667, 0.5225], ["Ga", 0.0, 0.5, 0.4813], ["Ga", 0.1667, 0.8333, 0.4813], ["Ga", 0.0, 0.0, 0.4813], ["Ga", 0.1667, 0.3333, 0.4813], ["Ga", 0.3333, 0.6667, 0.4813], ["Ga", 0.3333, 0.1667, 0.4813], ["Ga", 0.5, 0.5, 0.4813], ["Ga", 0.6667, 0.8333, 0.4813], ["Ga", 0.5, 0.0, 0.4813], ["Ga", 0.6667, 0.3333, 0.4813], ["Ga", 0.8333, 0.6667, 0.4813], ["Ga", 0.8333, 0.1667, 0.4813], ["N", 0.1667, 0.6667, 0.4678], ["N", 0.3333, 1.0, 0.4678], ["N", 0.1667, 0.1667, 0.4678], ["N", 0.3333, 0.5, 0.4678], ["N", 0.5, 0.8333, 0.4678], ["N", 0.5, 0.3333, 0.4678], ["N", 0.6667, 0.6667, 0.4678], ["N", 0.8333, 1.0, 0.4678], ["N", 0.6667, 0.1667, 0.4678], ["N", 0.8333, 0.5, 0.4678], ["N", 0.0, 0.8333, 0.4678], ["N", 1.0, 0.3333, 0.4678], ["Ga", 0.1667, 0.6667, 0.4266], ["Ga", 0.3333, 1.0, 0.4266], ["Ga", 0.1667, 0.1667, 0.4266], ["Ga", 0.3333, 0.5, 0.4266], ["Ga", 0.5, 0.8333, 0.4266], ["Ga", 0.5, 0.3333, 0.4266], ["Ga", 0.6667, 0.6667, 0.4266], ["Ga", 0.8333, 1.0, 0.4266], ["Ga", 0.6667, 0.1667, 0.4266], ["Ga", 0.8333, 0.5, 0.4266], ["Ga", 0.0, 0.8333, 0.4266], ["Ga", 1.0, 0.3333, 0.4266], ["N", 0.0, 0.5, 0.4131], ["N", 0.1667, 0.8333, 0.4131], ["N", 0.0, 0.0, 0.4131], ["N", 0.1667, 0.3333, 0.4131], ["N", 0.3333, 0.6667, 0.4131], ["N", 0.3333, 0.1667, 0.4131], ["N", 0.5, 0.5, 0.4131], ["N", 0.6667, 0.8333, 0.4131], ["N", 0.5, 0.0, 0.4131], ["N", 0.6667, 0.3333, 0.4131], ["N", 0.8333, 0.6667, 0.4131], ["N", 0.8333, 0.1667, 0.4131], ["Ga", 0.0, 0.5, 0.3719], ["Ga", 0.1667, 0.8333, 0.3719], ["Ga", 0.0, 0.0, 0.3719], ["Ga", 0.1667, 0.3333, 0.3719], ["Ga", 0.3333, 0.6667, 0.3719], ["Ga", 0.3333, 0.1667, 0.3719], ["Ga", 0.5, 0.5, 0.3719], ["Ga", 0.6667, 0.8333, 0.3719], ["Ga", 0.5, 0.0, 0.3719], ["Ga", 0.6667, 0.3333, 0.3719], ["Ga", 0.8333, 0.6667, 0.3719], ["Ga", 0.8333, 0.1667, 0.3719], ["N", 0.1667, 0.6667, 0.3584], ["N", 0.3333, 1.0, 0.3584], ["N", 0.1667, 0.1667, 0.3584], ["N", 0.3333, 0.5, 0.3584], ["N", 0.5, 0.8333, 0.3584], ["N", 0.5, 0.3333, 0.3584], ["N", 0.6667, 0.6667, 0.3584], ["N", 0.8333, 1.0, 0.3584], ["N", 0.6667, 0.1667, 0.3584], ["N", 0.8333, 0.5, 0.3584], ["N", 0.0, 0.8333, 0.3584], ["N", 1.0, 0.3333, 0.3584], ["H", 0.3333, 1.0, 0.337], ["H", 0.1667, 0.1667, 0.337], ["H", 0.3333, 0.5, 0.337], ["H", 0.5, 0.8333, 0.337], ["H", 0.6667, 0.6667, 0.337], ["H", 0.6667, 0.1667, 0.337], ["H", 0.8333, 0.5, 0.337], ["H", 0.0, 0.8333, 0.337], ["H", 1.0, 0.3333, 0.337], ["Ga", 0.0034, 0.4993, 0.0022], ["Ga", 0.1583, 0.8259, 0.9981], ["Ga", 0.0035, 0.0042, 0.0012], ["Ga", 0.1676, 0.3338, 0.0007], ["Ga", 0.3353, 0.6696, 0.999], ["Ga", 0.3342, 0.1644, 0.007], ["Ga", 0.497, 0.4991, 1.0], ["Ga", 0.6691, 0.8359, 1.0], ["Ga", 0.4973, 0.0034, 0.9978], ["Ga", 0.6719, 0.3367, 0.9997], ["Ga", 0.8329, 0.6734, 0.0012], ["Ga", 0.8374, 0.1675, 0.9966], ["N", 0.1704, 0.668, 0.014], ["N", 0.3276, 0.9943, 0.0135], ["N", 0.1703, 0.17, 0.0144], ["N", 0.3337, 0.5025, 0.0136], ["N", 0.5011, 0.8375, 0.0119], ["N", 0.5023, 0.3333, 0.0135], ["N", 0.6624, 0.6653, 0.014], ["N", 0.8346, 0.0026, 0.0135], ["N", 0.6686, 0.1679, 0.012], ["N", 0.8361, 0.5051, 0.0133], ["N", 0.0011, 0.8367, 0.0143], ["N", 0.9993, 0.3296, 0.0141], ["Ga", 0.1678, 0.6672, 0.0545], ["Ga", 0.3324, 0.9967, 0.0549], ["Ga", 0.1655, 0.1672, 0.0557], ["Ga", 0.3333, 0.501, 0.0544], ["Ga", 0.5, 0.8337, 0.0537], ["Ga", 0.5022, 0.3352, 0.0552], ["Ga", 0.6662, 0.667, 0.0547], ["Ga", 0.833, 0.0009, 0.0542], ["Ga", 0.6676, 0.1663, 0.0534], ["Ga", 0.834, 0.5011, 0.0545], ["Ga", 0.0007, 0.8338, 0.0547], ["Ga", 0.9989, 0.3317, 0.0546], ["N", 0.0, 0.5, 0.0681], ["N", 0.1667, 0.8333, 0.0681], ["N", 0.0, 0.0, 0.0681], ["N", 0.1667, 0.3333, 0.0681], ["N", 0.3333, 0.6667, 0.0681], ["N", 0.3333, 0.1667, 0.0681], ["N", 0.5, 0.5, 0.0681], ["N", 0.6667, 0.8333, 0.0681], ["N", 0.5, 0.0, 0.0681], ["N", 0.6667, 0.3333, 0.0681], ["N", 0.8333, 0.6667, 0.0681], ["N", 0.8333, 0.1667, 0.0681], ["Ga", 0.0, 0.5, 0.1093], ["Ga", 0.1667, 0.8333, 0.1093], ["Ga", 0.0, 0.0, 0.1093], ["Ga", 0.1667, 0.3333, 0.1093], ["Ga", 0.3333, 0.6667, 0.1093], ["Ga", 0.3333, 0.1667, 0.1093], ["Ga", 0.5, 0.5, 0.1093], ["Ga", 0.6667, 0.8333, 0.1093], ["Ga", 0.5, 0.0, 0.1093], ["Ga", 0.6667, 0.3333, 0.1093], ["Ga", 0.8333, 0.6667, 0.1093], ["Ga", 0.8333, 0.1667, 0.1093], ["N", 0.1667, 0.6667, 0.1228], ["N", 0.3333, 1.0, 0.1228], ["N", 0.1667, 0.1667, 0.1228], ["N", 0.3333, 0.5, 0.1228], ["N", 0.5, 0.8333, 0.1228], ["N", 0.5, 0.3333, 0.1228], ["N", 0.6667, 0.6667, 0.1228], ["N", 0.8333, 1.0, 0.1228], ["N", 0.6667, 0.1667, 0.1228], ["N", 0.8333, 0.5, 0.1228], ["N", 0.0, 0.8333, 0.1228], ["N", 1.0, 0.3333, 0.1228], ["Ga", 0.1667, 0.6667, 0.164], ["Ga", 0.3333, 1.0, 0.164], ["Ga", 0.1667, 0.1667, 0.164], ["Ga", 0.3333, 0.5, 0.164], ["Ga", 0.5, 0.8333, 0.164], ["Ga", 0.5, 0.3333, 0.164], ["Ga", 0.6667, 0.6667, 0.164], ["Ga", 0.8333, 1.0, 0.164], ["Ga", 0.6667, 0.1667, 0.164], ["Ga", 0.8333, 0.5, 0.164], ["Ga", 0.0, 0.8333, 0.164], ["Ga", 1.0, 0.3333, 0.164], ["N", 0.0, 0.5, 0.1775], ["N", 0.1667, 0.8333, 0.1775], ["N", 0.0, 0.0, 0.1775], ["N", 0.1667, 0.3333, 0.1775], ["N", 0.3333, 0.6667, 0.1775], ["N", 0.3333, 0.1667, 0.1775], ["N", 0.5, 0.5, 0.1775], ["N", 0.6667, 0.8333, 0.1775], ["N", 0.5, 0.0, 0.1775], ["N", 0.6667, 0.3333, 0.1775], ["N", 0.8333, 0.6667, 0.1775], ["N", 0.8333, 0.1667, 0.1775], ["Ga", 0.0, 0.5, 0.2187], ["Ga", 0.1667, 0.8333, 0.2187], ["Ga", 0.0, 0.0, 0.2187], ["Ga", 0.1667, 0.3333, 0.2187], ["Ga", 0.3333, 0.6667, 0.2187], ["Ga", 0.3333, 0.1667, 0.2187], ["Ga", 0.5, 0.5, 0.2187], ["Ga", 0.6667, 0.8333, 0.2187], ["Ga", 0.5, 0.0, 0.2187], ["Ga", 0.6667, 0.3333, 0.2187], ["Ga", 0.8333, 0.6667, 0.2187], ["Ga", 0.8333, 0.1667, 0.2187], ["N", 0.1667, 0.6667, 0.2322], ["N", 0.3333, 1.0, 0.2322], ["N", 0.1667, 0.1667, 0.2322], ["N", 0.3333, 0.5, 0.2322], ["N", 0.5, 0.8333, 0.2322], ["N", 0.5, 0.3333, 0.2322], ["N", 0.6667, 0.6667, 0.2322], ["N", 0.8333, 1.0, 0.2322], ["N", 0.6667, 0.1667, 0.2322], ["N", 0.8333, 0.5, 0.2322], ["N", 0.0, 0.8333, 0.2322], ["N", 1.0, 0.3333, 0.2322], ["H", 0.3333, 1.0, 0.2536], ["H", 0.1667, 0.1667, 0.2536], ["H", 0.3333, 0.5, 0.2536], ["H", 0.5, 0.8333, 0.2536], ["H", 0.6667, 0.6667, 0.2536], ["H", 0.6667, 0.1667, 0.2536], ["H", 0.8333, 0.5, 0.2536], ["H", 0.0, 0.8333, 0.2536], ["H", 1.0, 0.3333, 0.2536], ["O", 0.7588, 0.3326, 0.7041], ["O", 0.3602, 0.7632, 0.7257], ["O", 0.032, 0.5773, 0.7911], ["Ga", 0.8658, 0.5348, 0.8067], ["O", 0.0432, 0.9975, 0.7849], ["Ga", 0.6533, 0.5767, 0.7634], ["O", 0.0325, 0.6756, 0.8966], ["O", 0.6424, 0.3209, 0.6309], ["O", 0.4702, 0.0229, 0.9606], ["O", 0.0253, 0.1642, 0.739], ["Ga", 0.2101, 0.6054, 0.7086], ["O", 0.9879, 0.2357, 0.873], ["O", 0.0124, 0.0209, 0.9629], ["O", 0.8341, 0.6999, 0.9628], ["O", 0.2587, 0.4809, 0.6951], ["Ga", 0.4998, 0.3469, 0.6482], ["O", 0.2701, 0.1559, 0.7349], ["O", 0.9747, 0.4581, 0.6308], ["O", 0.5119, 0.0007, 0.6287], ["O", 0.4272, 0.7931, 0.8231], ["O", 0.8342, 0.5537, 0.75], ["O", 0.6482, 0.5378, 0.9149], ["O", 0.8597, 0.6939, 0.6319], ["Ga", 0.1543, 0.1621, 0.7623], ["O", 0.132, 0.7905, 0.9608], ["O", 0.3871, 0.922, 0.8774], ["O", 0.6499, 0.4873, 0.6708], ["La", 0.664, 0.1517, 0.9306], ["Ga", 0.9866, 0.3006, 0.6437], ["La", 0.9984, 0.8484, 0.8759], ["Ga", 0.3363, 0.1586, 0.8945], ["La", 0.8512, 0.8742, 0.6599], ["O", 0.0204, 0.0059, 0.6263], ["La", 0.1576, 0.2324, 0.6955], ["O", 0.5029, 0.5843, 0.7758], ["Ga", 0.8483, 0.1005, 0.8525], ["O", 0.6844, 0.9817, 0.6786], ["O", 0.2321, 0.2875, 0.7908], ["Ga", 0.0255, 0.5973, 0.7531], ["La", 0.0476, 0.1841, 0.9233], ["O", 0.1877, 0.8619, 0.631], ["La", 0.9011, 0.5712, 0.9359], ["O", 0.5565, 0.9047, 0.9188], ["O", 0.1327, 0.4547, 0.9123], ["La", 0.5373, 0.8168, 0.7782], ["Ga", 0.1695, 0.4924, 0.9491], ["Ga", 0.8606, 0.8677, 0.948], ["Ga", 0.9099, 0.7508, 0.7341], ["Ga", 0.4493, 0.2623, 0.7161], ["O", 0.9462, 0.7339, 0.8193], ["Ga", 0.5344, 0.8907, 0.8807], ["O", 0.1356, 0.6674, 0.6793], ["O", 0.0547, 0.4935, 0.729], ["O", 0.5814, 0.7052, 0.6918], ["Ga", 0.3332, 0.4789, 0.7924], ["O", 0.4906, 0.2409, 0.9175], ["O", 0.6712, 0.0439, 0.8623], ["Ga", 0.651, 0.5918, 0.7005], ["O", 0.2347, 0.2494, 0.8926], ["O", 0.5814, 0.4643, 0.7298], ["O", 0.0927, 0.0063, 0.6778], ["Ga", 0.2173, 0.684, 0.8063], ["O", 0.4799, 0.4775, 0.9616], ["O", 0.6857, 0.8325, 0.9614], ["Ga", 0.2585, 0.7681, 0.6515], ["O", 0.3324, 0.6563, 0.9589], ["O", 0.2002, 0.9872, 0.9052], ["O", 0.8239, 0.155, 0.629], ["Ga", 0.7549, 0.6989, 0.823], ["Ga", 0.1054, 0.8918, 0.8059], ["Ga", 0.7547, 0.2199, 0.7996], ["O", 0.1813, 0.6047, 0.8421], ["O", 0.8107, 0.3017, 0.7648], ["Ga", 0.5382, 0.8408, 0.7053], ["O", 0.7935, 0.3745, 0.8998], ["La", 0.8393, 0.1808, 0.7258], ["O", 0.7626, 0.7564, 0.7493], ["O", 0.1866, 0.9994, 0.8372], ["O", 0.9419, 0.0015, 0.8439], ["La", 0.3612, 0.9777, 0.7388], ["O", 0.4255, 0.2223, 0.8589], ["O", 0.2875, 0.6105, 0.781], ["O", 0.1682, 0.3343, 0.9622], ["O", 0.6462, 0.804, 0.6281], ["O", 0.7988, 0.3695, 0.8267], ["O", 0.3417, 0.1697, 0.6302], ["La", 0.6376, 0.172, 0.6671], ["O", 0.2497, 0.864, 0.7946], ["La", 0.4243, 0.0185, 0.8339], ["O", 0.0145, 0.4892, 0.9641], ["La", 0.0101, 0.4619, 0.8747], ["O", 0.8862, 0.9124, 0.9108], ["Ga", 0.8983, 0.996, 0.8056], ["O", 0.7311, 0.832, 0.8056], ["O", 0.5346, 0.2242, 0.7472], ["Ga", 0.5582, 0.3952, 0.941], ["La", 0.5342, 0.6782, 0.9278], ["O", 0.3518, 0.4787, 0.8321], ["O", 0.0852, 0.7871, 0.743], ["O", 0.9577, 0.2455, 0.6809], ["O", 0.838, 0.1685, 0.958], ["Ga", 0.7149, 0.363, 0.7404], ["Ga", 0.1786, 0.0212, 0.6444], ["O", 0.8714, 0.1482, 0.812], ["La", 0.8879, 0.551, 0.6651], ["O", 0.4235, 0.8062, 0.6708], ["Ga", 0.5751, 0.8976, 0.646], ["O", 0.3928, 0.3134, 0.6821], ["O", 0.8509, 0.7144, 0.697], ["La", 0.389, 0.5601, 0.6565], ["O", 0.6819, 0.3593, 0.9609], ["O", 0.6148, 0.9642, 0.7358], ["O", 0.7021, 0.5406, 0.7996], ["O", 0.7476, 0.65, 0.859], ["O", 0.4784, 0.4686, 0.6257], ["O", 0.307, 0.6716, 0.6264], ["Ga", 0.3663, 0.6394, 0.8469], ["O", 0.4708, 0.6991, 0.8787], ["La", 0.6429, 0.4189, 0.8734], ["La", 0.2046, 0.23, 0.8442], ["La", 0.2939, 0.8619, 0.9268], ["O", 0.1623, 0.3409, 0.6318], ["O", 0.5835, 0.0635, 0.7972], ["O", 0.4472, 0.1016, 0.6972]]}, "definitions": "The barrier for holes is the channel's valence edge less the insulator's, and that for electrons is the insulator's conduction edge less the channel's. By our own rule, the glass's valence edge passes over one filled level for every 20 anions, which in oxides usually puts it 0.2 to 0.7 eV under the highest, and with nitrogen can put it further. Its conduction edge passes over up to as many empty levels that are spread over fewer than ten atoms.", "run_times": ["r²SCAN and HSE06 on the channel's crystal (4 atoms): 11 s on 16 vCPUs (Intel Xeon).", "melt, quench and vibrations of the glass with PET-MAD, 6 runs (105 atoms): 949 to 1,960 s each on 4 vCPUs (AMD EPYC, Intel Xeon).", "r²SCAN relaxation of the glass in the DFT code, 6 runs (105 atoms): 133 to 322 s each on 16 vCPUs (AMD EPYC).", "levels of the glass in the DFT code, once with HSE06 and twice with dielectric-dependent PBE0, 6 runs (105 atoms): 443 to 688 s each on 16 vCPUs (AMD EPYC, Intel Xeon).", "melt and quench of the insulator on the channel with PET-MAD, 10 runs (292 atoms): 711 to 6,301 s each on 16 vCPUs (AMD EPYC, Intel Xeon).", "r²SCAN relaxation of the stack in the DFT code, 10 runs (382 atoms): 344 to 1,364 s each on 16 vCPUs (AMD EPYC, Intel Xeon)."]}